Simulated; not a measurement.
{"formula": "BaCeS3", "space_group": "Pnma", "property": "electric field gradients and quadrupole couplings", "method": {"name": "r²SCAN+rVV10", "program": "dft", "known_error": "In our tests on 74 crystals, 83 quadrupole couplings of various elements lay typically 10% from the measured ones, and within 25% four times in five, though small ones can be far off."}, "notes": ["The gradients are for atoms at rest. Vzz is the tensor's principal value of largest size. A coupling is the size of eQVzz/h, for the isotope's tabulated quadrupole moment Q (Stone, IAEA, INDC(NDS)-0833, 2021). A site's number counts its element's sites in the structure's order.", "Spin–orbit coupling is left out, which can move the gradients at and beside Ce. In our tests it moved some heavy elements' by next to nothing, and Bi's in Bi₂Se₃ by over half.", "The remaining notes are on the crystal's structure and ground state.", "r²SCAN leaves the 4f electron of trivalent Ce at the Fermi level, which can make an insulator a metal. A partly filled 4f shell has several states in r²SCAN, and a calculation can end in one that is up to 0.1 eV per atom above the lowest.", "The gap in r²SCAN+rVV10 is typically 20 to 30% too narrow, by our tests."], "caution": "Some of these results are doubtful; see the notes after them.", "values": {"sites": {"Ba": {"Vzz_1e21_V_per_m2": -4.45, "asymmetry": 0.06, "isotope": "137Ba", "quadrupole_coupling_size_MHz": 25.4, "highest_NQR_line_MHz": 12.7}, "Ce": {"Vzz_1e21_V_per_m2": 1.74, "asymmetry": 0.82}, "S1": {"Vzz_1e21_V_per_m2": -0.34, "asymmetry": 0.82, "Vzz_axis": "along b", "isotope": "33S", "quadrupole_coupling_size_MHz": 0.563, "highest_NQR_line_MHz": 0.312}, "S2": {"Vzz_1e21_V_per_m2": 1.37, "asymmetry": 0.42, "Vzz_axis": "at 84° to its shortest bond (to Ce)", "isotope": "33S", "quadrupole_coupling_size_MHz": 2.29, "highest_NQR_line_MHz": 1.18}}}, "structure": {"cell": {"a": 7.536, "b": 10.393, "c": 7.211}, "sites": [["Ba", "4c", 0.065, 0.25, 0.4813], ["Ce", "4a", 0, 0, 0], ["S", "4c", 0.4764, 0.25, 0.5922], ["S", "8d", 0.2012, 0.5484, 0.6989]], "relaxed_in": "r²SCAN+rVV10", "starting_structure": "a calculated one from the Alexandria database"}, "ground_state": {"method": "r²SCAN+rVV10", "program": "dft", "energy_above_hull_meV_per_atom": 19, "magnetic_order": "none"}, "notes_on_the_results": {"notes": ["By Löwdin's projections, S1's p orbital along the axis of Vzz holds 1.48 electrons, and the two across it 1.58 each on average; S2's p orbital along the axis of Vzz holds 1.57 electrons, and the two across it 1.54 each on average. These counts move charge from anions to cations, so they compare only between sites with like neighbours, and to about 0.03 electron. In our tests an imbalance of under 0.2 electron followed the gradient poorly.", "Where the asymmetry is near 1, Vzz's sign and axis say little.", "The remaining notes are on the crystal's structure and ground state.", "Its Ce comes out tetravalent, with no moment, which is doubtful in a compound without N, O, F or Cl: in our tests Ce was trivalent in all 30 such compounds that had a gap and a measured structure, though most of their formulas ask for that. So the real crystal, if it exists, may have moments on Ce, and then a narrower gap or none, whatever the method's usual error."]}, "run_times": {"this_property": ["r²SCAN+rVV10 single point with electric field gradients (20 atoms, 72 k-points): 39 s on 16 vCPUs (Intel Xeon).", "r²SCAN+rVV10 single point (20 atoms, 72 k-points): 36 s on 16 vCPUs (Intel Xeon).", "Together these used 20 vCPU-minutes."]}}